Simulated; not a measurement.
{"formula": "Y5Co2Zn", "space_group": "I4/mcm", "property": "electric field gradients and quadrupole couplings", "method": {"name": "r²SCAN", "program": "dft", "known_error": "In our tests on 74 crystals, none a known magnet or with a U, 83 quadrupole couplings lay typically 10% from the measured ones, but small ones can be far off, and in four salts with nearly degenerate d orbitals Fe's Mössbauer splittings were mostly 1.6 to 3 times too large."}, "notes": ["The gradients are for atoms at rest. Vzz is the tensor's principal value of largest size. A coupling is the size of eQVzz/h, for the isotope's tabulated quadrupole moment Q (Stone, IAEA, INDC(NDS)-0833, 2021). A site's number counts its element's sites in the structure's order.", "The gradients are those of the magnetic state, whose order, uneven filling of the orbitals or slight distortion can give a site a gradient or an asymmetry that the structure's symmetry forbids. Where it makes a site's atoms differ, the largest is given. An NQR line leaves out the hyperfine field of that order, which would split it.", "The remaining notes are on the crystal's structure and ground state.", "r²SCAN puts the magnetic metals Cr, Fe and Co too low in energy beside many of their compounds, so one that has been made can seem unstable, most of all where that element is among its competing phases.", "r²SCAN can give a metal moments that are too large, or that the real one lacks, and can choose the wrong order."], "caution": "Some of these results are doubtful; see the notes after them.", "structure": {"cell": {"a": 7.521, "c": 13.599}, "sites": [["Y", "4c", 0, 0, 0], ["Y", "16l", 0.1696, 0.6696, 0.1397], ["Co", "8h", 0.3937, 0.8937, 0], ["Zn", "4a", 0, 0, 0.25]], "relaxed_in": "r²SCAN", "starting_structure": "a calculated one from the Alexandria database"}, "values": {"sites": {"Y1": {"Vzz_1e21_V_per_m2": 5.85, "asymmetry": 0.0}, "Y2": {"Vzz_1e21_V_per_m2": 1.86, "asymmetry": 0.13}, "Co": {"Vzz_1e21_V_per_m2": 1.81, "asymmetry": 0.19, "Vzz_axis": "along c", "isotope": "59Co", "quadrupole_coupling_size_MHz": 18.4, "highest_NQR_line_MHz": 3.93}, "Zn": {"Vzz_1e21_V_per_m2": 0.18, "asymmetry": 0.0, "isotope": "67Zn", "quadrupole_coupling_size_MHz": 0.529, "highest_NQR_line_MHz": 0.159}}}, "ground_state": {"method": "r²SCAN", "program": "dft", "energy_above_hull_meV_per_atom": 50, "magnetic_order": "antiferromagnetic"}, "notes_on_the_results": {"notes": ["By Löwdin's projections, Co's d orbitals hold 7.90 electrons, and dxy + dx²−y² − (dxz + dyz)/2 − dz² is −0.04, with z along the axis of Vzz. These counts move charge from anions to cations, so they compare only between sites with like neighbours, and to about 0.03 electron. A positive imbalance makes Vzz more positive, but uneven p orbitals, which aren't counted, often outweigh it.", "At Y1, Y2 and Zn, a coarser mesh of k-points may change the gradient by up to a quarter, or by 0.04 × 10²¹ V/m² where it is small.", "The remaining notes are on the crystal's structure and ground state.", "Against the structure on which the magnetic orders were first compared, the lowest one's relaxation strains the crystal by up to 4.6% and shifts atoms by up to 0.15 Å."]}, "run_times": {"this_property": ["r²SCAN single point with electric field gradients, 2 runs (16 atoms, spin-polarised): 68 s (245 k-points) and 2.9 min (600 k-points) on 16 vCPUs (AMD EPYC).", "r²SCAN single point (16 atoms, 245 k-points, spin-polarised): 68 s on 16 vCPUs (AMD EPYC).", "Together these used 82 vCPU-minutes."]}}